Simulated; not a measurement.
{"material": "C2/m Ni₃Sn₄(100) on Pm-3m PrB₆(111)", "family": "joints between two conductors", "design": {"substrate": "PrB6", "film": "Ni3Sn4", "fit": 1}, "method": "One abrupt interface between two stoichiometric slabs in vacuum, at 0 K, with the film strained to the substrate. Indices are on the axes of each space group's standard setting. Each crystal was relaxed beforehand in r²SCAN+rVV10 in VASP. The learned potential PET-MAD ranked its faces and endings, and with D3 chose the arrangement, and but for magnetic metals and some other magnets set the film's thinning and inner displacements and each slab's far face, which DFT holds as they are. r²SCAN+rVV10 in our DFT code (PAW, 480 eV, dipole correction) relaxed up to 6 Å on each side of the interface, and the same atoms of each slab alone, for up to three pairs of endings. The values are those of the pair with the highest work of separation less the cost of its two cuts, which is the potential's less what the bare slabs gain in DFT. That pair's bare film is then compared, by its shape, with a table, made once beforehand, of the substrates that this library's calculations relaxed for the same cut of its face. Here the most like of them lies clearly above the lowest in a cell that tiles this one, of those with no more paired anions. So the film is also started from that lowest slab, strained to fit, and relaxed and run in the same way as the search's. It ends 0.35 J/m² lower, so the work of separation, the film's bare levels and the contact potential are that film's.", "check_against_measurements": {"summary": "The works were compared with published values for 30 pairs. The 6 pairs of solid elements, whose values rest on estimated surface energies, were 0.27 J/m² off (root mean square), but the 24 of a metal on a carbide, nitride or boride, mostly measured as liquid drops and then raised by 28% (the median by which the solid metals' calculated surface energies exceed their liquids' measured surface tensions), were 1.3 J/m² too high on average, and their differences hardly beat predicting none (1.15 against 1.26 J/m²). The work functions of 41 faces, nearly all of elements, were 0.31 eV off, and 0.11 eV too low on average. Works between other compounds, and the distance, are unchecked. About a fifth of the library was added after this comparison: most of its magnets, ordered alloys and semimetals, every crystal of over 24 atoms, and those with Pr, Nd or a noble gas.", "properties": {"work of separation": {"bar": "missed, with an error in a change of 1.18 J/m², against a bar of 0.45 and 1.44 for predicting no change", "least_change_taken_as_resolved": "1.45 J/m²"}, "contact potential": {"bar": "missed, with an error in a change of 0.41 eV, against a bar of 0.30 and 0.82 for predicting no change", "least_change_taken_as_resolved": "0.45 eV"}}}, "warnings": ["The 4f electrons of Pr are held in the core, as for a trivalent atom, by pslibrary's PAW files with an added f projector that was set by agreement with VASP.", "Nothing tests how far the two crystals would react in time, or whether this interface could be grown. Other faces, endings or oxygen contents can give very different values."], "caution": "Some of these results are doubtful; see the notes after them.", "substrate": {"formula": "PrB6", "space_group": "Pm-3m", "lattice_lengths_A": [4.135, 4.135, 4.135], "face": "(111)", "cells_in_the_ending": 1, "outer_planes_before_relaxing": "B₃, Pr at 0.5 Å, B₃ at 1.0 Å, B₃ at 2.4 Å", "on_the_relaxed_bare_face": "each element's outermost atom lies at a depth of 0.0 Å for B and 0.5 Å for Pr", "bare_work_function_eV": 4.02}, "film": {"formula": "Ni3Sn4", "space_group": "C2/m", "lattice_lengths_A": [12.135, 4.041, 5.201], "face": "(100)", "cells_in_the_ending": 1, "outer_planes_before_relaxing": "Ni, Sn at 0.8 Å, Sn at 2.0 Å, Ni at 2.5 Å", "on_the_relaxed_bare_face": "each element's outermost atom lies at a depth of 0.0 Å for Sn and 0.2 Å for Ni", "note": "The lattice lengths are the unstrained crystal's, and the bare levels the strained film's.", "bare_work_function_eV": 4.45}, "fit": "6 cells of Ni₃Sn₄(100) on 4 of PrB₆(111), with [001] along [1-21], in 118.5 Å² and 224 atoms; the film is strained by −2.6% and −3.5% in the plane and +2.9% along its normal", "values": {"work_of_separation_J_per_m2": 1.74, "shortest_distance_across_A": 1.93, "contact_potential_eV": 0.43}, "standard_errors": {}, "definitions": {"work_of_separation_J_per_m2": "The energy to part the interface into two relaxed slabs, with the film still strained.", "shortest_distance_across_A": "The shortest distance between an atom of the substrate and one of the film.", "contact_potential_eV": "The film's work function less the substrate's, on the bare faces that join."}, "search": ["the learned potential PET-MAD, with D3's dispersion, relaxed 48 placings of 3 pairs of endings, and has a work of separation of 2.11 J/m² for this one, against its own bare slabs", "PrB₆ ends, before relaxing and in one cell of its face, in B₃, Pr at 0.5 Å, B₃ at 1.0 Å, B₃ at 2.4 Å", "Ni₃Sn₄ ends, before relaxing and in one cell of its face, in Ni, Sn at 0.8 Å, Sn at 2.0 Å, Ni at 2.5 Å", "the potential has no spin, and was given La in place of Pr"], "other_endings": ["with Ni₃Sn₄ ending in Sn, Ni at 0.5 Å, Ni at 1.3 Å, Sn at 1.8 Å, the search's own cells rank 0.39 J/m² behind in the same DFT, and that pair was taken no further", "with Ni₃Sn₄ ending in Sn, Ni at 0.8 Å, Sn at 1.7 Å, Sn at 2.9 Å, the search's own cells rank 0.79 J/m² behind in the same DFT, and that pair was taken no further"], "bonding": "shortest distance across 1.93 Å (Ni–B, the film's atom first); contacts within 1.17 times their covalent radii and 0.7 Å of both atoms' shortest: Ni–B 14.4 per nm² at 1.93–2.35 Å, Sn–B 1.7 per nm² at 2.60–2.61 Å, Sn–Pr 1.7 per nm² at 3.63–3.64 Å", "structure": {"cell_A": [[0.0, 10.129, 0.0], [-11.696, 0.0, 0.0], [0.0, 0.0, 38.4]], "symbols": "B B B Pr B B B B B B Pr B B B B B B Pr B B B B B B Pr B B B B B B Pr B B B B B B Pr B B B B B B Pr B B B B B B Pr B B B B B B Pr B B B B B B Pr B B B B B B Pr B B B B B B Pr B B B B B B Pr B B B B B B Pr B B B B B B Pr B B B B B B Pr B B B B B B Pr B B B B B B Pr B B B B B B Pr B B B B B B Pr B B B Sn Sn Ni Ni Sn Sn Ni Sn Sn Ni Ni Sn Sn Ni Sn Sn Ni Ni Sn Sn Ni Sn Sn Ni Ni Sn Sn Ni Sn Sn Ni Ni Sn Sn Ni Sn Sn Ni Ni Sn Sn Ni Sn Sn Ni Ni Sn Sn Ni Sn Sn Ni Ni Sn Sn Ni Sn Sn Ni Ni Sn Sn Ni Sn Sn Ni Ni Sn Sn Ni Sn Sn Ni Ni Sn Sn Ni Sn Sn Ni Ni Sn Sn Ni", "substrate_atoms": 140, "positions_from_the_learned_potential_A": [[-0.81, 0.46, 7.7], [-2.92, 4.14, 7.7], [-5.04, 0.46, 7.69], [-5.86, 3.38, 8.11], [-2.06, 1.19, 8.43], [-2.92, 2.68, 8.43], [-3.78, 1.19, 8.43], [-3.79, 2.19, 9.91], [-2.92, 0.69, 9.91], [-2.06, 2.19, 9.91], [-5.85, 10.12, 10.47], [-4.97, 2.87, 10.89], [-5.85, 4.39, 10.89], [-6.73, 2.87, 10.89], [-6.72, 3.88, 12.33], [-5.85, 2.37, 12.33], [-4.97, 3.88, 12.33], [-2.92, 1.69, 12.84], [-7.91, 4.55, 13.31], [-5.85, 1.01, 13.31], [-3.78, 4.55, 13.31], [-0.88, 0.53, 14.75], [-2.9, 4.07, 14.76], [-4.97, 0.5, 14.74], [-5.85, 3.36, 15.36], [-2.05, 1.21, 15.72], [-2.92, 2.72, 15.73], [-3.79, 1.2, 15.7], [-3.81, 2.19, 17.16], [-2.93, 0.7, 17.16], [-2.07, 2.19, 17.19], [-5.85, 10.04, 17.65], [-5.0, 2.86, 18.09], [-5.85, 4.37, 18.24], [-6.71, 2.86, 18.1], [-3.73, 5.53, 7.7], [-5.84, 9.2, 7.7], [-7.96, 5.53, 7.69], [-8.78, 8.44, 8.11], [-4.99, 6.26, 8.43], [-5.85, 7.74, 8.43], [-6.71, 6.26, 8.43], [-6.72, 7.26, 9.91], [-5.85, 5.75, 9.91], [-4.98, 7.25, 9.91], [-8.77, 5.06, 10.47], [-7.89, 7.94, 10.89], [-8.77, 9.46, 10.89], [-9.65, 7.94, 10.89], [-9.65, 8.95, 12.33], [-8.77, 7.43, 12.33], [-7.9, 8.95, 12.33], [-5.85, 6.75, 12.84], [-10.82, 9.62, 13.34], [-8.78, 6.08, 13.31], [-6.73, 9.63, 13.31], [-3.79, 5.55, 14.73], [-5.85, 9.1, 14.73], [-7.91, 5.55, 14.74], [-8.75, 8.45, 15.27], [-4.98, 6.18, 15.68], [-5.85, 7.7, 15.65], [-6.72, 6.18, 15.68], [-6.71, 7.2, 17.08], [-5.85, 5.7, 17.17], [-4.99, 7.2, 17.08], [-8.79, 5.11, 17.66], [-7.89, 7.96, 17.87], [-8.72, 9.42, 17.95], [-9.53, 7.98, 18.1], [-6.65, 0.46, 7.7], [-8.77, 4.14, 7.7], [-10.89, 0.46, 7.69], [-0.01, 3.38, 8.11], [-7.91, 1.19, 8.43], [-8.77, 2.68, 8.43], [-9.63, 1.19, 8.43], [-9.64, 2.19, 9.91], [-8.77, 0.69, 9.91], [-7.91, 2.19, 9.91], [-11.69, 10.12, 10.47], [-10.82, 2.87, 10.89], [-0.0, 4.39, 10.89], [-0.88, 2.87, 10.89], [-0.87, 3.88, 12.33], [-11.7, 2.37, 12.33], [-10.82, 3.88, 12.33], [-8.77, 1.69, 12.84], [-2.03, 4.57, 13.32], [-0.0, 1.02, 13.32], [-9.67, 4.57, 13.32], [-6.73, 0.5, 14.74], [-8.8, 4.07, 14.76], [-10.82, 0.53, 14.76], [-11.69, 3.39, 15.33], [-7.91, 1.2, 15.7], [-8.78, 2.72, 15.74], [-9.65, 1.21, 15.72], [-9.64, 2.19, 17.19], [-8.77, 0.7, 17.16], [-7.89, 2.19, 17.16], [-0.01, 0.01, 17.61], [-10.86, 2.87, 18.07], [-0.01, 4.34, 17.93], [-0.84, 2.87, 18.07], [-9.58, 5.53, 7.7], [-11.69, 9.2, 7.7], [-2.12, 5.53, 7.69], [-2.93, 8.44, 8.11], [-10.84, 6.26, 8.43], [-11.7, 7.74, 8.43], [-0.86, 6.26, 8.43], [-0.87, 7.26, 9.91], [-0.0, 5.75, 9.91], [-10.83, 7.25, 9.91], [-2.92, 5.06, 10.47], [-2.05, 7.94, 10.89], [-2.93, 9.46, 10.89], [-3.8, 7.94, 10.89], [-3.8, 8.95, 12.33], [-2.92, 7.43, 12.33], [-2.05, 8.95, 12.33], [-11.7, 6.75, 12.84], [-4.97, 9.62, 13.31], [-2.92, 6.08, 13.31], [-0.88, 9.62, 13.34], [-9.66, 5.61, 14.75], [-0.0, 9.16, 14.8], [-2.04, 5.61, 14.75], [-2.93, 8.45, 15.28], [-10.81, 6.33, 15.74], [-0.0, 7.82, 15.81], [-0.89, 6.33, 15.73], [-0.89, 7.27, 17.27], [-0.0, 5.72, 17.08], [-10.81, 7.27, 17.27], [-2.91, 5.11, 17.67], [-2.17, 7.98, 18.1], [-2.99, 9.42, 17.95], [-3.81, 7.95, 17.87], [-5.86, 8.3, 30.71], [-3.91, 5.45, 29.74], [-3.91, 7.92, 28.92], [-5.86, 4.32, 28.18], [-5.86, 6.81, 27.67], [-3.91, 4.04, 26.51], [-5.86, 5.39, 25.59], [-7.8, 6.79, 24.71], [-5.86, 3.99, 23.52], [-5.86, 6.5, 22.99], [-7.85, 7.94, 22.24], [-3.92, 5.46, 21.54], [-5.86, 7.79, 20.52], [-3.67, 8.67, 19.71], [-5.86, 3.23, 30.71], [-3.91, 0.38, 29.74], [-3.91, 2.85, 28.92], [-5.86, 9.39, 28.18], [-5.86, 1.75, 27.67], [-3.91, 9.11, 26.51], [-5.86, 0.33, 25.59], [-7.81, 1.7, 24.69], [-5.86, 9.04, 23.52], [-5.86, 1.37, 23.01], [-7.75, 2.85, 22.2], [-3.77, 0.28, 21.5], [-5.86, 2.03, 20.42], [-4.4, 3.94, 19.69], [-9.76, 8.3, 30.71], [-7.81, 5.45, 29.74], [-7.81, 7.92, 28.92], [-9.76, 4.32, 28.18], [-9.76, 6.81, 27.67], [-7.81, 4.04, 26.51], [-9.75, 5.39, 25.59], [-0.01, 6.77, 24.78], [-9.7, 3.94, 23.55], [-9.76, 6.44, 23.04], [-0.01, 7.94, 22.44], [-7.8, 5.46, 21.54], [-10.01, 7.57, 20.62], [-8.05, 8.67, 19.71], [-9.76, 3.23, 30.71], [-7.81, 0.38, 29.74], [-7.81, 2.85, 28.92], [-9.76, 9.39, 28.18], [-9.76, 1.75, 27.67], [-7.81, 9.11, 26.51], [-9.75, 0.33, 25.59], [-0.01, 1.71, 24.66], [-9.77, 9.06, 23.57], [-9.77, 1.42, 22.93], [-0.01, 2.86, 22.19], [-7.95, 0.28, 21.5], [-9.59, 2.77, 20.44], [-7.31, 3.94, 19.69], [-1.96, 8.3, 30.71], [-0.01, 5.45, 29.74], [-0.01, 7.92, 28.92], [-1.96, 4.32, 28.18], [-1.96, 6.81, 27.67], [-0.01, 4.04, 26.51], [-1.96, 5.39, 25.59], [-3.91, 6.79, 24.71], [-2.02, 3.94, 23.56], [-1.96, 6.44, 23.04], [-3.87, 7.94, 22.24], [-0.01, 5.35, 21.67], [-1.7, 7.58, 20.61], [-0.02, 6.3, 19.05], [-1.96, 3.23, 30.71], [-0.01, 0.38, 29.74], [-0.01, 2.85, 28.92], [-1.96, 9.39, 28.18], [-1.96, 1.75, 27.67], [-0.01, 9.11, 26.51], [-1.96, 0.33, 25.59], [-3.91, 1.7, 24.69], [-1.95, 9.06, 23.57], [-1.95, 1.42, 22.93], [-3.97, 2.86, 22.2], [-0.01, 0.32, 21.36], [-2.13, 2.77, 20.44], [-0.01, 3.81, 19.77]], "relaxed_positions_A": [[-0.81, 0.46, 7.7], [-2.92, 4.14, 7.7], [-5.04, 0.46, 7.69], [-5.86, 3.38, 8.11], [-2.06, 1.19, 8.43], [-2.92, 2.68, 8.43], [-3.78, 1.19, 8.43], [-3.79, 2.19, 9.91], [-2.92, 0.69, 9.91], [-2.06, 2.19, 9.91], [-5.85, 10.12, 10.47], [-4.97, 2.87, 10.89], [-5.85, 4.39, 10.89], [-6.73, 2.87, 10.89], [-6.72, 3.88, 12.33], [-5.85, 2.37, 12.33], [-4.97, 3.88, 12.33], [-2.92, 1.69, 12.84], [-7.91, 4.55, 13.3], [-5.85, 1.01, 13.3], [-3.79, 4.55, 13.3], [-0.87, 0.53, 14.74], [-2.9, 4.05, 14.73], [-4.97, 0.49, 14.73], [-5.85, 3.33, 15.37], [-2.05, 1.2, 15.71], [-2.93, 2.71, 15.71], [-3.8, 1.19, 15.69], [-3.82, 2.2, 17.13], [-2.95, 0.69, 17.15], [-2.07, 2.19, 17.16], [-5.85, 9.99, 17.67], [-4.99, 2.86, 18.11], [-5.85, 4.38, 18.28], [-6.71, 2.86, 18.11], [-3.73, 5.53, 7.7], [-5.84, 9.2, 7.7], [-7.96, 5.53, 7.69], [-8.78, 8.44, 8.11], [-4.99, 6.26, 8.43], [-5.85, 7.74, 8.43], [-6.71, 6.26, 8.43], [-6.72, 7.26, 9.91], [-5.85, 5.75, 9.91], [-4.98, 7.25, 9.91], [-8.77, 5.06, 10.47], [-7.89, 7.94, 10.89], [-8.77, 9.46, 10.89], [-9.65, 7.94, 10.89], [-9.65, 8.95, 12.33], [-8.77, 7.43, 12.33], [-7.9, 8.95, 12.33], [-5.85, 6.75, 12.84], [-10.82, 9.63, 13.32], [-8.77, 6.08, 13.29], [-6.73, 9.62, 13.3], [-3.79, 5.55, 14.72], [-5.85, 9.09, 14.72], [-7.91, 5.55, 14.72], [-8.77, 8.44, 15.32], [-4.98, 6.17, 15.68], [-5.85, 7.69, 15.63], [-6.72, 6.17, 15.68], [-6.71, 7.2, 17.08], [-5.85, 5.68, 17.17], [-4.99, 7.2, 17.08], [-8.82, 5.14, 17.68], [-7.9, 7.94, 17.9], [-8.72, 9.43, 17.99], [-9.55, 7.98, 18.07], [-6.65, 0.46, 7.7], [-8.77, 4.14, 7.7], [-10.89, 0.46, 7.69], [-0.01, 3.38, 8.11], [-7.91, 1.19, 8.43], [-8.77, 2.68, 8.43], [-9.63, 1.19, 8.43], [-9.64, 2.19, 9.91], [-8.77, 0.69, 9.91], [-7.91, 2.19, 9.91], [-11.69, 10.12, 10.47], [-10.82, 2.87, 10.89], [-0.0, 4.39, 10.89], [-0.88, 2.87, 10.89], [-0.87, 3.88, 12.33], [-11.7, 2.37, 12.33], [-10.82, 3.88, 12.33], [-8.77, 1.69, 12.84], [-2.04, 4.56, 13.3], [-0.0, 1.02, 13.3], [-9.66, 4.56, 13.3], [-6.73, 0.49, 14.73], [-8.79, 4.05, 14.73], [-10.82, 0.53, 14.74], [-11.7, 3.43, 15.34], [-7.9, 1.19, 15.69], [-8.77, 2.72, 15.71], [-9.65, 1.2, 15.71], [-9.63, 2.19, 17.17], [-8.75, 0.7, 17.15], [-7.88, 2.2, 17.13], [-0.0, 0.06, 17.76], [-10.86, 2.86, 18.05], [-0.0, 4.35, 17.91], [-0.84, 2.86, 18.05], [-9.58, 5.53, 7.7], [-11.69, 9.2, 7.7], [-2.12, 5.53, 7.69], [-2.93, 8.44, 8.11], [-10.84, 6.26, 8.43], [-11.7, 7.74, 8.43], [-0.86, 6.26, 8.43], [-0.87, 7.26, 9.91], [-0.0, 5.75, 9.91], [-10.83, 7.25, 9.91], [-2.92, 5.06, 10.47], [-2.05, 7.94, 10.89], [-2.93, 9.46, 10.89], [-3.8, 7.94, 10.89], [-3.8, 8.95, 12.33], [-2.92, 7.43, 12.33], [-2.05, 8.95, 12.33], [-11.7, 6.75, 12.84], [-4.97, 9.62, 13.3], [-2.92, 6.08, 13.29], [-0.88, 9.63, 13.31], [-9.65, 5.6, 14.73], [-0.0, 9.15, 14.76], [-2.04, 5.6, 14.73], [-2.93, 8.44, 15.32], [-10.81, 6.31, 15.69], [-0.0, 7.82, 15.75], [-0.88, 6.31, 15.69], [-0.89, 7.29, 17.2], [-0.0, 5.71, 17.05], [-10.81, 7.28, 17.2], [-2.88, 5.14, 17.68], [-2.15, 7.97, 18.07], [-2.98, 9.42, 17.99], [-3.8, 7.94, 17.9], [-5.86, 8.3, 30.73], [-3.91, 5.45, 29.77], [-3.91, 7.91, 28.95], [-5.86, 4.32, 28.21], [-5.86, 6.81, 27.7], [-3.91, 4.04, 26.54], [-5.86, 5.39, 25.62], [-7.8, 6.79, 24.73], [-5.86, 3.97, 23.53], [-5.86, 6.47, 23.02], [-7.83, 7.93, 22.25], [-3.91, 5.43, 21.57], [-5.86, 7.72, 20.51], [-3.66, 8.66, 19.74], [-5.86, 3.23, 30.73], [-3.91, 0.38, 29.77], [-3.91, 2.85, 28.95], [-5.86, 9.38, 28.21], [-5.86, 1.74, 27.7], [-3.91, 9.11, 26.54], [-5.86, 0.33, 25.62], [-7.8, 1.71, 24.71], [-5.86, 9.03, 23.55], [-5.86, 1.35, 23.02], [-7.75, 2.83, 22.22], [-3.75, 0.26, 21.52], [-5.85, 1.95, 20.39], [-4.41, 3.89, 19.75], [-9.76, 8.3, 30.73], [-7.81, 5.45, 29.77], [-7.81, 7.91, 28.95], [-9.76, 4.32, 28.21], [-9.76, 6.81, 27.7], [-7.81, 4.04, 26.54], [-9.75, 5.39, 25.62], [-0.01, 6.78, 24.82], [-9.71, 3.92, 23.59], [-9.76, 6.41, 23.07], [-0.01, 7.93, 22.46], [-7.8, 5.43, 21.57], [-9.99, 7.51, 20.65], [-8.05, 8.66, 19.73], [-9.76, 3.23, 30.73], [-7.81, 0.38, 29.77], [-7.81, 2.85, 28.95], [-9.76, 9.38, 28.21], [-9.76, 1.74, 27.7], [-7.81, 9.11, 26.54], [-9.75, 0.33, 25.62], [-0.01, 1.71, 24.69], [-9.76, 9.05, 23.6], [-9.78, 1.4, 22.96], [-0.01, 2.84, 22.21], [-7.96, 0.26, 21.52], [-9.58, 2.73, 20.44], [-7.3, 3.89, 19.75], [-1.96, 8.3, 30.73], [-0.01, 5.45, 29.77], [-0.01, 7.91, 28.95], [-1.96, 4.32, 28.21], [-1.96, 6.81, 27.7], [-0.01, 4.04, 26.54], [-1.96, 5.39, 25.62], [-3.91, 6.79, 24.73], [-2.0, 3.92, 23.59], [-1.95, 6.41, 23.07], [-3.88, 7.93, 22.25], [-0.01, 5.32, 21.68], [-1.72, 7.51, 20.65], [-0.01, 6.4, 19.0], [-1.96, 3.23, 30.73], [-0.01, 0.38, 29.77], [-0.01, 2.85, 28.95], [-1.96, 9.38, 28.21], [-1.96, 1.74, 27.7], [-0.01, 9.11, 26.54], [-1.96, 0.33, 25.62], [-3.91, 1.71, 24.71], [-1.95, 9.05, 23.6], [-1.93, 1.4, 22.96], [-3.96, 2.83, 22.22], [-0.01, 0.27, 21.38], [-2.13, 2.73, 20.44], [-0.01, 3.78, 19.76]], "largest_force_eV_per_A": 0.038}, "notes_on_the_results": {"warnings": ["The joined cell has rearranged, moving an atom of Ni in Ni₃Sn₄ by 2.6 Å, and another search could end elsewhere.", "Alone, the slab of Ni₃Sn₄ has rearranged, moving an atom of Ni by 2.5 Å. Its bare levels are that slab's, and the work is measured against it.", "The joined cell is the search's own, and wasn't started again from the lower bare film, so it may not be the lowest. A lower one would have a higher work, and could have another line-up and dipole.", "The comparison with measurements had each search's own bare slabs and joined cell, so it doesn't test a work that is found this way."]}, "run_times": ["structure search with the learned potential PET-MAD and D3 (224 atoms): 455 s on 16 vCPUs (AMD EPYC).", "r²SCAN+rVV10 relaxation of a slab in our DFT code, 7 runs (84 to 224 atoms): 58 to 1,115 s each on 16 vCPUs (AMD EPYC, Intel Xeon).", "r²SCAN+rVV10 single point of a slab in our DFT code, 3 runs (224 atoms): 363 to 390 s each on 60 vCPUs (AMD EPYC, Intel Xeon).", "r²SCAN+rVV10 single point of a slab in our DFT code, 4 runs (84 to 140 atoms): 123 to 318 s each on 16 vCPUs (Intel Xeon).", "r²SCAN+rVV10 relaxation of the film that starts from the table's slab in our DFT code (84 atoms): 174 s on 16 vCPUs (Intel Xeon).", "r²SCAN+rVV10 single point of the film that starts from the table's slab in our DFT code (84 atoms): 256 s on 16 vCPUs (Intel Xeon)."]}